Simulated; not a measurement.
{"title": "Mg(C₅H₅)₂(g) + H* → MgC₅H₅* + C₅H₆(g), at a surface N atom on H-covered Al₀.₂₅Ga₀.₇₅N(000-1)", "sort": "exchange with a surface group", "process": "epitaxy on Al₀.₂₅Ga₀.₇₅N from the vapour, or its doping, pretreatment or contamination", "equation": "Mg(C₅H₅)₂(g) + H* → MgC₅H₅* + C₅H₆(g)", "surface": "H-covered Al₀.₂₅Ga₀.₇₅N(000-1): the face that ends in N. Three top atoms in four bear H. The site is a surface N atom. In the equation, * marks a group on the surface.", "molecules": ["magnesocene"], "series": [{"series": "exchange with a surface group, as the crystal changes (reaction: Mg(C₅H₅)₂(g) + H* → MgC₅H₅* + C₅H₆(g); face: (000-1); cover of the other sites: H; at a surface N atom, with one top atom in four uncovered)", "what_changes": "the crystal", "here": "Al₀.₂₅Ga₀.₇₅N"}, {"series": "exchange with a surface group, as the face changes (reaction: Mg(C₅H₅)₂(g) + H* → MgC₅H₅* + C₅H₆(g); crystal: Al₀.₂₅Ga₀.₇₅N; cover of the other sites: H)", "what_changes": "the face", "here": "(000-1), at a surface N atom, with one top atom in four uncovered"}], "method": {"slab": "The slab has 8 atomic layers, and was built at the weighted mean of the r²SCAN+rVV10 lattice constants of GaN and AlN. Its atoms are in one fixed random arrangement, apart from the site's, and other arrangements would give other values. Its lowest two layers are held, as is the underside's ending of H on three dangling bonds in four and NH₃ on the fourth. The top's reconstruction and cover were chosen, and weren't tested against others. For this record DFT relaxed all but the 45 held atoms of the slab's 126 (Al₁₂Ga₃₆N₅₁H₂₇), in a periodic cell of 10.94 by 10.94 Å at 120° (1.04 nm²) that is 30 Å high.", "dft": "Plane-wave PAW DFT in our DFT code, with a cutoff of 510 eV (around which the plane waves fade out), a 2×2 mesh of k-points shifted from Γ by 0.5 and 0.5 of a step, Gaussian smearing of 0.02 eV and a dipole correction. Each gas is one molecule in a box, at the same cutoff. Structures were converged on r²SCAN+rVV10's own forces, to 0.03 eV/Å unless a doubt says otherwise, by our optimiser, in which a learned potential only chooses the next point. Each energy is then a single point with a search for lower electronic states, magnetic ones included. The values in HSE06-D3(BJ), rev-vdW-DF2, RPBE and ωB97M-V are such single points on r²SCAN+rVV10's structures, and not those methods' own minima or saddles. RPBE has no dispersion term, so can put a state that dispersion binds, as it does a large adsorbed molecule, far too high.", "search": "Paths were searched with the potential PET-MAD (PET-MAD-S 1.6, learned from r²SCAN without spin), with D3(BJ) added. From 1 choice of reacting atoms it relaxed 112 poses with the bonds half made, tried to climb from 16 of them to saddles, and drove the bonds from 10 other starts, and found 17 paths, repeats included. 3 of the lowest paths were then tried in DFT. The record gives one that runs downhill from the gas if there is one, and otherwise the lowest, preferring those without side reactions. Each saddle has a negative curvature in DFT, and was followed down on both sides. A lower path, or another reaction altogether, may exist. Any barrier between the gas and the path's start wasn't searched for in DFT.", "zero_point_terms": "They are harmonic, from the vibrations of 16 atoms at and around the reacting bonds, with all the others held. Each is for r²SCAN+rVV10's own states, and needn't suit a method whose value is between others. None is given for a value whose free molecule isn't wholly among those atoms.", "warnings": "The optimiser's points go through the program's interface for dynamics, which can warn of a trajectory's energy whenever the search jumps to an unrelated structure. A real change of electronic state at a given structure shows against its single point, and is then listed as a doubt."}, "known_errors": ["This sort of step hasn't been checked against measurements. Where 17 of our saddles' energies from the gas were set against experiments, mostly for small molecules on silicon and metals, r²SCAN+rVV10 was off by 0.38 eV on average (70% of their mean size), and too low in 16. On the same structures the error was 0.30 eV (55%) in rev-vdW-DF2, 0.28 eV (51%) in RPBE.", "In 94 random steps of this kind, a second search with two to four times the tries found a path more than 0.1 eV lower, or one with no barrier, in 6, where barriers averaged 1.0 eV. Six slower ones hadn't ended, and neither search can find a mechanism that wasn't among its routes.", "On our structures, mostly of non-metals, VASP's single points repeated 133 of r²SCAN+rVV10's barriers to 0.008 eV on average (1% of their mean size), and 159 reaction energies to 0.012 eV (1%). A finer k-mesh moved such values by under 0.01 eV on average (under 1%), and by 0.17 eV at most.", "Energies are electronic ones, extrapolated to no smearing, with no zero-point, thermal or entropy terms and no spin–orbit coupling. They hold for this slab and coverage, and the slab's size wasn't varied for this case."], "doubts": ["Some of these results are doubtful; see the notes after them."], "reacting_bonds": {"site_and_mechanism": "the molecule's C atom bonds to the surface group's H atom, and the rest of the molecule stays on the surface", "bonds_to_form": ["C128–H125"], "bonds_to_break": ["Mg127–C128", "N5–H125"], "pairs_that_the_search_drew_together": ["Mg127–N5"], "bonds_free_to_break_or_stay": ["Mg127–C129", "Mg127–C130", "Mg127–C131", "Mg127–C132"]}, "outcome": "Three saddles were found on the path.", "values": [{"quantity": "barrier", "definition": "The energy of saddle 3 less that of intermediate 3. It's the path's largest rise from a minimum to a later saddle. In RPBE, another of the path's saddles or minima gives a larger value, which is the one given.", "eV": {"r²SCAN+rVV10": 1.44, "HSE06-D3(BJ)": 1.53, "rev-vdW-DF2": 1.3, "RPBE": 1.55, "ωB97M-V": 1.58}, "agreement": "The slab's 4 methods with dispersion span 0.28 eV, or 19% of r²SCAN+rVV10's value.", "zero_point_term_to_add_eV": {"r²SCAN+rVV10": -0.06}}, {"quantity": "saddle's energy from the gas", "definition": "The energy of saddle 3 less that of the reactants apart. It's negative where the saddle lies below the gas's level.", "eV": {"r²SCAN+rVV10": 0.43, "HSE06-D3(BJ)": 0.2, "rev-vdW-DF2": 0.39, "RPBE": 1.76, "ωB97M-V": 0.45}, "agreement": "The slab's 4 methods with dispersion agree on the sign, and span 0.25 eV, or 58% of r²SCAN+rVV10's value. RPBE, without dispersion, has the same sign as r²SCAN+rVV10."}, {"quantity": "reverse barrier, out of an earlier well", "definition": "The energy of saddle 1 less that of intermediate 3. It's the largest such rise on the way back from the path's end. Intermediate 3 comes before the step's own change is complete, and from the path's end back to it the largest rise is only 0.06 eV in r²SCAN+rVV10.", "eV": {"r²SCAN+rVV10": 0.61, "HSE06-D3(BJ)": 0.73, "rev-vdW-DF2": 0.61, "RPBE": 0.24, "ωB97M-V": 0.6}, "agreement": "The slab's 4 methods with dispersion span 0.13 eV, or 21% of r²SCAN+rVV10's value.", "zero_point_term_to_add_eV": {"r²SCAN+rVV10": 0.02}}, {"quantity": "largest rise", "definition": "Each method's own largest rise from one state to a later one, between the reactants and the products, among the states that it calculated. In r²SCAN+rVV10 it's from intermediate 3 to saddle 3.", "eV": {"r²SCAN+rVV10": 1.44, "HSE06-D3(BJ)": 1.53, "rev-vdW-DF2": 1.3, "RPBE": 1.76, "ωB97M-V": 1.58}, "agreement": "The slab's 4 methods with dispersion span 0.28 eV, or 19% of r²SCAN+rVV10's value.", "zero_point_term_to_add_eV": {"r²SCAN+rVV10": -0.06}}, {"quantity": "adsorption energy", "definition": "The energy of intermediate 1 less that of the reactants apart. It's negative where the gas binds, before it reacts. In that state a ligand has slipped on its centre (Mg127–C138, Mg127–C139 and Mg127–C142 parted). Only places near the reacting sites were searched.", "eV": {"r²SCAN+rVV10": -0.8, "HSE06-D3(BJ)": -1.1, "rev-vdW-DF2": -0.72, "RPBE": 0.54, "ωB97M-V": -0.91}, "agreement": "The slab's 4 methods with dispersion agree on the sign, and span 0.38 eV, or 48% of r²SCAN+rVV10's value. RPBE, without dispersion, has the opposite sign to r²SCAN+rVV10."}, {"quantity": "reaction energy", "definition": "The energy of the products apart less that of the reactants apart. It's negative where the step releases energy. The surface after was relaxed from this path's end, and may not be in its lowest form.", "eV": {"r²SCAN+rVV10": 0.01, "HSE06-D3(BJ)": -0.26, "rev-vdW-DF2": -0.07, "RPBE": 0.28, "ωB97M-V": -0.1}, "agreement": "The slab's 4 methods with dispersion lie on both sides of zero, and span 0.27 eV."}, {"quantity": "reaction energy before anything leaves", "definition": "The energy of the path's end less that of the reactants apart.", "eV": {"r²SCAN+rVV10": 0.36, "HSE06-D3(BJ)": 0.08, "rev-vdW-DF2": 0.34, "RPBE": 1.61, "ωB97M-V": 0.18}, "agreement": "The slab's 4 methods with dispersion agree on the sign, and span 0.28 eV, or 78% of r²SCAN+rVV10's value. RPBE, without dispersion, has the same sign as r²SCAN+rVV10."}, {"quantity": "desorption energy of what leaves", "definition": "The energy of the products apart less that of the path's end. It includes the surface's relaxation afterwards, and no barrier to it was searched for.", "eV": {"r²SCAN+rVV10": -0.35, "HSE06-D3(BJ)": -0.33, "rev-vdW-DF2": -0.41, "RPBE": -1.33, "ωB97M-V": -0.28}, "agreement": "The slab's 4 methods with dispersion agree on the sign, and span 0.13 eV, or 37% of r²SCAN+rVV10's value. RPBE, without dispersion, has the same sign as r²SCAN+rVV10.", "zero_point_term_to_add_eV": {"r²SCAN+rVV10": -0.03}}], "rate_constants": {"about": "log₁₀ of rates in s⁻¹ over one saddle at one site, by harmonic transition-state theory. Each takes its method's energies, and r²SCAN+rVV10's quantum vibrations of the atoms that the zero-point terms cover, with those under 50 cm⁻¹ raised to that. The spread is that of the methods with dispersion. It isn't the whole error, since tunnelling, other paths, anharmonic motion and the other atoms' entropy are left out. None is given where a barrier is too low for the theory, or from a molecule that the method binds by under 3kT. They haven't been checked against measurements, and aren't rates of growth or etching.", "tables": [{"of": "From intermediate 3 over saddle 3. In RPBE another saddle or minimum gives a larger rise, so there the step is probably slower.", "rates": [{"celsius": 700, "log10_per_second": {"r²SCAN+rVV10": 5.4, "HSE06-D3(BJ)": 4.9, "rev-vdW-DF2": 6.1, "RPBE": null, "ωB97M-V": 4.6}, "spread_in_decades": 1.5}, {"celsius": 900, "log10_per_second": {"r²SCAN+rVV10": 6.6, "HSE06-D3(BJ)": 6.2, "rev-vdW-DF2": 7.2, "RPBE": null, "ωB97M-V": 6.0}, "spread_in_decades": 1.2}, {"celsius": 1100, "log10_per_second": {"r²SCAN+rVV10": 7.5, "HSE06-D3(BJ)": 7.1, "rev-vdW-DF2": 8.0, "RPBE": null, "ωB97M-V": 6.9}, "spread_in_decades": 1.1}]}]}, "notes": ["Where two minima follow each other on the path, the saddle between them wasn't located. They can differ in conformation or in bonding."], "states": {"about": "All of these are r²SCAN+rVV10's, unless a key names another method. An atom's number is its place in the cell, and a bonded neighbour is any atom within about 1.3 times the sum of the covalent radii, which at a saddle can be a mere contact. Energies count from the surface before the step, with any arriving gas far away. An imaginary wavenumber is from DFT's curvature along a direction that the optimiser's model gave, so its size is a lower limit. Stiff vibrations are the harmonic ones above 1300 cm⁻¹, of the atoms around the reacting bonds alone. A slab's gap and edges are those of the whole thin slab at its k-points, surface states and underside included, so they aren't the material's own. Those points omit Γ, so they can overstate even the slab's gap, and serve only to compare states. Where a molecule has no bound empty level, its LUMO is a state of its box. The dipole is the whole cell's, and is positive where its positive end is on top.", "in_order": [{"state": "the surface before the step", "is": "a minimum", "lengths_Å": {"N5–H125": 1.02}, "stiff_vibrations_per_cm": [3437], "bonded_neighbours_Å": {"N5": "H125 1.02, Al15 1.91, Al19 1.91, Ga18 1.95", "H125": "N5 1.02"}, "bader_charges_e": {"N5": -1.83, "H125": 0.34}, "gap_eV": {"r²SCAN+rVV10": 3.29, "HSE06-D3(BJ)": 3.94}, "band_edges_from_the_vacuum_eV": {"r²SCAN+rVV10": {"highest_filled": -4.39, "lowest_empty": -1.1}, "HSE06-D3(BJ)": {"highest_filled": -4.88, "lowest_empty": -0.94}}, "dipole_e_Å": 0.37}, {"state": "the arriving gas", "is": "a molecule of MgC₁₀H₁₀", "lengths_Å": {"Mg127–C128": 2.32, "Mg127–C129": 2.32, "Mg127–C130": 2.32, "Mg127–C131": 2.32, "Mg127–C132": 2.32}, "bonded_neighbours_Å": {"Mg127": "10 C at 2.32 to 2.32", "C128": "H133 1.08, C132 1.42, C129 1.42, Mg127 2.32", "C129": "H134 1.08, C130 1.42, C128 1.42, Mg127 2.32", "C130": "H135 1.08, C129 1.42, C131 1.42, Mg127 2.32", "C131": "H136 1.08, C132 1.42, C130 1.42, Mg127 2.32", "C132": "H137 1.08, C128 1.42, C131 1.42, Mg127 2.32"}, "bader_charges_e": {"Mg127": 1.71, "C128": -0.2, "C129": -0.2, "C130": -0.2, "C131": -0.2, "C132": -0.2}, "homo_lumo_gap_eV": {"r²SCAN+rVV10": 5.24, "HSE06-D3(BJ)": 5.37}}, {"state": "the path's start", "is": "a minimum", "energy_eV": -0.52, "lengths_Å": {"C128–H125": 2.76, "Mg127–C128": 2.34, "N5–H125": 1.02, "Mg127–N5": 5.14, "Mg127–C129": 2.33, "Mg127–C130": 2.32, "Mg127–C131": 2.33, "Mg127–C132": 2.34}, "bonded_neighbours_Å": {"N5": "H125 1.02, Al19 1.91, Al15 1.91, Ga18 1.95", "H125": "N5 1.02", "Mg127": "10 C at 2.29 to 2.35", "C128": "H133 1.08, C129 1.42, C132 1.42, Mg127 2.34", "C129": "H134 1.08, C128 1.42, C130 1.42, Mg127 2.33", "C130": "H135 1.08, C131 1.42, C129 1.42, Mg127 2.32", "C131": "H136 1.08, C132 1.42, C130 1.42, Mg127 2.33", "C132": "H137 1.08, C131 1.42, C128 1.42, Mg127 2.34"}, "bader_charges_e": {"N5": -1.83, "H125": 0.35, "Mg127": 1.71, "C128": -0.19, "C129": -0.2, "C130": -0.2, "C131": -0.2, "C132": -0.2, "sum over the atoms from the gas": -0.02}, "gap_eV": {"r²SCAN+rVV10": 3.3, "HSE06-D3(BJ)": 4.0}, "dipole_e_Å": 0.38}, {"state": "saddle 1", "is": "a saddle", "energy_eV": -0.41, "lengths_Å": {"C128–H125": 2.4, "Mg127–C128": 2.33, "N5–H125": 1.02, "Mg127–N5": 4.49, "Mg127–C129": 2.44, "Mg127–C130": 2.51, "Mg127–C131": 2.44, "Mg127–C132": 2.33}, "angles_deg": {"Mg127–C128–H125": 109, "N5–H125–C128": 147}, "imaginary_wavenumber_per_cm": 38, "bonded_neighbours_Å": {"N5": "H125 1.02, Al15 1.91, Al19 1.91, Ga18 1.94", "H125": "N5 1.02", "Mg127": "10 C at 2.33 to 2.52", "C128": "H133 1.08, C129 1.42, C132 1.43, Mg127 2.33", "C129": "H134 1.08, C130 1.41, C128 1.42, Mg127 2.44", "C130": "H135 1.08, C129 1.41, C131 1.41, Mg127 2.51", "C131": "H136 1.08, C130 1.41, C132 1.41, Mg127 2.44", "C132": "H137 1.08, C131 1.41, C128 1.43, Mg127 2.33"}, "bader_charges_e": {"N5": -1.85, "H125": 0.36, "Mg127": 1.72, "C128": -0.24, "C129": -0.17, "C130": -0.12, "C131": -0.17, "C132": -0.24}, "gap_eV": {"r²SCAN+rVV10": 3.36, "HSE06-D3(BJ)": 4.14}, "dipole_e_Å": -0.05}, {"state": "intermediate 1", "is": "a minimum", "energy_eV": -0.8, "lengths_Å": {"C128–H125": 2.3, "Mg127–C128": 2.47, "N5–H125": 1.02, "Mg127–N5": 3.93, "Mg127–C129": 2.41, "Mg127–C130": 2.37, "Mg127–C131": 2.39, "Mg127–C132": 2.45}, "bonded_neighbours_Å": {"N5": "H125 1.02, Al19 1.90, Al15 1.90, Ga18 1.94", "H125": "N5 1.02", "Mg127": "N10 2.18, C140 2.35, C130 2.37, C131 2.39, C129 2.41, C141 2.42, C132 2.45, C128 2.47", "C128": "H133 1.08, C129 1.42, C132 1.42, Mg127 2.47", "C129": "H134 1.08, C130 1.41, C128 1.42, Mg127 2.41", "C130": "H135 1.08, C131 1.41, C129 1.41, Mg127 2.37", "C131": "H136 1.08, C130 1.41, C132 1.42, Mg127 2.39", "C132": "H137 1.08, C131 1.42, C128 1.42, Mg127 2.45"}, "bader_charges_e": {"N5": -1.87, "H125": 0.38, "Mg127": 1.69, "C128": -0.21, "C129": -0.2, "C130": -0.15, "C131": -0.19, "C132": -0.21}, "gap_eV": {"r²SCAN+rVV10": 2.78, "HSE06-D3(BJ)": 3.46}, "dipole_e_Å": -0.6, "other_bonds_since_the_reactants": "N10–Mg127 formed, and Mg127–C138, Mg127–C139 and Mg127–C142 parted"}, {"state": "saddle 2", "is": "a saddle", "energy_eV": -0.73, "lengths_Å": {"C128–H125": 2.26, "Mg127–C128": 2.89, "N5–H125": 1.02, "Mg127–N5": 3.98, "Mg127–C129": 2.37, "Mg127–C130": 2.26, "Mg127–C131": 2.69, "Mg127–C132": 3.06}, "angles_deg": {"Mg127–C128–H125": 83, "N5–H125–C128": 162}, "imaginary_wavenumber_per_cm": 53, "bonded_neighbours_Å": {"N5": "H125 1.02, Al19 1.88, Al15 1.90, Ga18 1.93", "H125": "N5 1.02", "Mg127": "N10 2.13, C130 2.26, C141 2.32, C129 2.37, C140 2.45, C131 2.69", "C128": "H133 1.08, C132 1.41, C129 1.42", "C129": "H134 1.08, C128 1.42, C130 1.42, Mg127 2.37", "C130": "H135 1.08, C131 1.41, C129 1.42, Mg127 2.26", "C131": "H136 1.08, C132 1.41, C130 1.41, Mg127 2.69", "C132": "H137 1.08, C128 1.41, C131 1.41"}, "bader_charges_e": {"N5": -1.89, "H125": 0.39, "Mg127": 1.68, "C128": -0.14, "C129": -0.25, "C130": -0.26, "C131": -0.17, "C132": -0.12}, "gap_eV": {"r²SCAN+rVV10": 2.93, "HSE06-D3(BJ)": 3.62}, "dipole_e_Å": -0.61, "other_bonds_since_the_reactants": "N10–Mg127 formed, and Mg127–C138, Mg127–C139 and Mg127–C142 parted"}, {"state": "intermediate 2", "is": "a minimum", "energy_eV": -1.01, "lengths_Å": {"C128–H125": 2.2, "Mg127–C128": 3.6, "N5–H125": 1.03, "Mg127–N5": 3.88, "Mg127–C129": 2.46, "Mg127–C130": 2.42, "Mg127–C131": 3.57, "Mg127–C132": 4.14}, "other_bonds_since_the_reactants": "N10–Mg127 formed"}, {"state": "intermediate 3", "is": "a minimum", "energy_eV": -1.02, "lengths_Å": {"C128–H125": 2.62, "Mg127–C128": 3.58, "N5–H125": 1.03, "Mg127–N5": 3.82, "Mg127–C129": 2.42, "Mg127–C130": 2.46, "Mg127–C131": 3.62, "Mg127–C132": 4.16}, "bonded_neighbours_Å": {"N5": "H125 1.03, Al19 1.90, Al15 1.91, Ga18 1.95", "H125": "N5 1.03", "Mg127": "N10 2.11, C129 2.42, C140 2.44, C141 2.45, C142 2.46, C130 2.46, C139 2.48, C138 2.48", "C128": "H133 1.08, C132 1.40, C129 1.41", "C129": "H134 1.08, C128 1.41, C130 1.44, Mg127 2.42", "C130": "H135 1.08, C131 1.41, C129 1.44, Mg127 2.46", "C131": "H136 1.08, C132 1.41, C130 1.41", "C132": "H137 1.08, C128 1.40, C131 1.41"}, "bader_charges_e": {"N5": -1.86, "H125": 0.37, "Mg127": 1.7, "C128": -0.1, "C129": -0.29, "C130": -0.27, "C131": -0.09, "C132": -0.09}, "gap_eV": {"r²SCAN+rVV10": 3.17, "HSE06-D3(BJ)": 3.83}, "dipole_e_Å": -0.37, "other_bonds_since_the_reactants": "N10–Mg127 formed"}, {"state": "saddle 3", "is": "a saddle", "energy_eV": 0.43, "lengths_Å": {"C128–H125": 1.19, "Mg127–C128": 3.65, "N5–H125": 1.81, "Mg127–N5": 3.89, "Mg127–C129": 2.57, "Mg127–C130": 2.83, "Mg127–C131": 3.98, "Mg127–C132": 4.38}, "angles_deg": {"Mg127–C128–H125": 73, "N5–H125–C128": 177}, "imaginary_wavenumber_per_cm": 49, "bonded_neighbours_Å": {"N5": "Al19 1.83, Al15 1.85, Ga18 1.88", "H125": "C128 1.19", "Mg127": "N10 2.04, C140 2.41, C141 2.41, C142 2.45, C139 2.47, C138 2.49, C129 2.57", "C128": "H133 1.09, H125 1.19, C132 1.47, C129 1.47", "C129": "H134 1.08, C130 1.37, C128 1.47, Mg127 2.57", "C130": "H135 1.08, C129 1.37, C131 1.44", "C131": "H136 1.08, C132 1.36, C130 1.44", "C132": "H137 1.08, C131 1.36, C128 1.47"}, "bader_charges_e": {"N5": -2.08, "H125": 0.24, "Mg127": 1.7, "C128": -0.1, "C129": -0.2, "C130": -0.12, "C131": -0.05, "C132": -0.04}, "gap_eV": {"r²SCAN+rVV10": 2.47, "HSE06-D3(BJ)": 3.27}, "dipole_e_Å": 0.34, "other_bonds_since_the_reactants": "N10–Mg127 formed"}, {"state": "the path's end", "is": "a minimum", "energy_eV": 0.36, "lengths_Å": {"C128–H125": 1.1, "Mg127–C128": 4.18, "N5–H125": 2.72, "Mg127–N5": 3.66, "Mg127–C129": 3.14, "Mg127–C130": 3.37, "Mg127–C131": 4.46, "Mg127–C132": 4.86}, "bonded_neighbours_Å": {"N5": "Al19 1.82, Al15 1.84, Ga18 1.87", "H125": "C128 1.10", "Mg127": "N10 1.99, C138 2.35, C139 2.36, C140 2.40, C142 2.40, C141 2.43", "C128": "H133 1.10, H125 1.10, C129 1.49, C132 1.49", "C129": "H134 1.08, C130 1.36, C128 1.49", "C130": "H135 1.08, C129 1.36, C131 1.46", "C131": "H136 1.08, C132 1.35, C130 1.46", "C132": "H137 1.08, C131 1.35, C128 1.49"}, "bader_charges_e": {"N5": -2.15, "H125": 0.09, "Mg127": 1.69, "C128": -0.02, "C129": -0.11, "C130": -0.08, "C131": -0.05, "C132": -0.05}, "gap_eV": {"r²SCAN+rVV10": 2.28, "HSE06-D3(BJ)": 3.17}, "dipole_e_Å": 0.47, "other_bonds_since_the_reactants": "N10–Mg127 formed"}, {"state": "the surface after the step", "is": "a minimum", "lengths_Å": {"Mg127–N5": 2.12}, "bonded_neighbours_Å": {"N5": "Al19 1.86, Al15 1.89, Ga18 1.91, Mg127 2.12", "Mg127": "N5 2.12, N10 2.14, C142 2.35, C138 2.36, C141 2.36, C139 2.37, C140 2.37"}, "bader_charges_e": {"N5": -2.22, "Mg127": 1.71}, "gap_eV": {"r²SCAN+rVV10": 3.27, "HSE06-D3(BJ)": 4.0}, "band_edges_from_the_vacuum_eV": {"r²SCAN+rVV10": {"highest_filled": -5.03, "lowest_empty": -1.76}, "HSE06-D3(BJ)": {"highest_filled": -5.55, "lowest_empty": -1.55}}, "dipole_e_Å": -0.04, "other_bonds_since_the_reactants": "N10–Mg127 formed"}, {"state": "the leaving gas", "is": "a molecule of C₅H₆", "lengths_Å": {"C128–H125": 1.1}, "bonded_neighbours_Å": {"H125": "C128 1.10", "C128": "H125 1.10, H133 1.10, C129 1.50, C132 1.50", "C129": "H134 1.08, C130 1.35, C128 1.50", "C130": "H135 1.08, C129 1.35, C131 1.46", "C131": "H136 1.08, C132 1.35, C130 1.46", "C132": "H137 1.08, C131 1.35, C128 1.50"}, "bader_charges_e": {"H125": 0.03, "C128": 0.02, "C129": -0.05, "C130": -0.04, "C131": -0.04, "C132": -0.05}, "homo_lumo_gap_eV": {"r²SCAN+rVV10": 4.15, "HSE06-D3(BJ)": 5.0}}]}, "structures": {"about": "Positions in Å of the reacting groups and the atoms that hold them, with the vacuum along +z. The slab is periodic in its plane, so two bonded atoms may be printed a cell apart. The minima and saddles are r²SCAN+rVV10's.", "the path's start": "N5 1.77 3.16 16.53; N10 1.79 6.26 16.55; Al15 0.95 1.52 15.97; Ga18 3.63 3.15 15.96; Al19 0.93 4.78 15.96; H125 1.79 3.16 17.55; Mg127 2.51 5.69 20.94; C128 1.49 3.71 20.24; C129 1.25 3.86 21.62; C130 2.49 3.81 22.30; C131 3.51 3.62 21.33; C132 2.89 3.56 20.05; H133 0.74 3.71 19.46; H134 0.28 3.98 22.09; H135 2.64 3.88 23.37; H136 4.57 3.53 21.52; H137 3.40 3.42 19.11; C138 3.52 7.69 21.65; C139 3.79 7.50 20.27; C140 2.56 7.53 19.56; C141 1.53 7.74 20.51; C142 2.12 7.84 21.80; H143 4.25 7.73 22.45; H144 4.78 7.35 19.85; H145 2.41 7.31 18.51; H146 0.47 7.81 20.29; H147 1.59 8.02 22.73", "saddle 1": "N5 1.77 3.15 16.50; N10 1.79 6.26 16.68; Al15 0.94 1.52 15.95; Ga18 3.63 3.14 15.95; Al19 0.93 4.78 15.99; H125 1.80 3.10 17.52; Mg127 1.70 6.26 19.73; C128 1.02 4.03 19.59; C129 0.57 4.42 20.87; C130 1.69 4.67 21.68; C131 2.85 4.46 20.91; C132 2.45 4.06 19.61; H133 0.39 3.69 18.78; H134 -0.47 4.49 21.18; H135 1.67 5.01 22.70; H136 3.87 4.57 21.24; H137 3.12 3.77 18.82; C138 1.60 7.86 21.67; C139 2.79 8.07 20.95; C140 2.44 8.46 19.63; C141 1.02 8.48 19.55; C142 0.51 8.11 20.82; H143 1.54 7.53 22.70; H144 3.80 7.97 21.33; H145 3.14 8.74 18.86; H146 0.42 8.81 18.72; H147 -0.54 8.04 21.09", "saddle 2": "N5 1.76 3.16 16.47; N10 1.80 6.26 16.72; Al15 0.94 1.53 15.96; Ga18 3.63 3.14 15.96; Al19 0.92 4.77 15.97; H125 1.79 3.20 17.50; Mg127 1.85 6.36 18.85; C128 1.26 3.65 19.64; C129 1.07 4.80 20.45; C130 2.36 5.31 20.78; C131 3.33 4.51 20.12; C132 2.65 3.47 19.46; H133 0.48 2.99 19.29; H134 0.14 5.14 20.87; H135 2.56 6.13 21.45; H136 4.40 4.61 20.22; H137 3.11 2.63 18.95; C138 1.71 8.44 21.68; C139 2.88 8.61 20.91; C140 2.52 8.61 19.55; C141 1.08 8.45 19.48; C142 0.62 8.35 20.81; H143 1.67 8.37 22.75; H144 3.88 8.69 21.29; H145 3.19 8.89 18.75; H146 0.45 8.71 18.64; H147 -0.42 8.23 21.10", "saddle 3": "N5 1.79 3.16 16.57; N10 1.78 6.28 16.72; Al15 0.99 1.58 16.02; Ga18 3.57 3.14 15.96; Al19 0.96 4.70 16.02; H125 2.47 3.06 18.25; Mg127 1.54 6.38 18.74; C128 2.88 3.04 19.36; C129 2.46 4.32 19.96; C130 3.58 5.08 20.22; C131 4.75 4.31 19.88; C132 4.35 3.09 19.43; H133 2.39 2.13 19.74; H134 1.44 4.53 20.26; H135 3.60 6.07 20.66; H136 5.77 4.65 19.98; H137 5.02 2.29 19.15; C138 0.05 6.52 20.73; C139 1.28 7.11 21.09; C140 1.48 8.25 20.26; C141 0.35 8.37 19.41; C142 -0.52 7.29 19.69; H143 -0.39 5.65 21.19; H144 1.94 6.77 21.87; H145 2.30 8.95 20.32; H146 0.17 9.17 18.71; H147 -1.50 7.12 19.26", "the path's end": "N5 1.77 3.18 16.57; N10 1.79 6.27 16.66; Al15 0.99 1.60 16.04; Ga18 3.55 3.15 16.00; Al19 0.95 4.69 15.98; H125 3.27 2.55 18.76; Mg127 1.57 6.19 18.63; C128 3.82 2.82 19.67; C129 3.27 4.09 20.23; C130 4.26 5.01 20.29; C131 5.50 4.42 19.81; C132 5.27 3.14 19.44; H133 3.68 1.98 20.36; H134 2.25 4.19 20.57; H135 4.17 6.02 20.67; H136 6.45 4.93 19.74; H137 6.00 2.49 19.00; C138 0.23 6.01 20.56; C139 1.45 6.63 20.95; C140 1.53 7.89 20.32; C141 0.35 8.07 19.56; C142 -0.45 6.91 19.70; H143 -0.14 5.06 20.90; H144 2.17 6.22 21.65; H145 2.32 8.62 20.44; H146 0.10 8.95 18.98; H147 -1.42 6.75 19.27"}, "notes_on_the_results": {"doubts": ["The products apart lie below the path's end, so the surface or the molecule has rearranged, and the desorption energy is no plain binding energy.", "In saddle 3 the molecule comes within 2.7 Å of its periodic image, so the values are those of a crowded layer.", "The barrier counts from intermediate 3, in which a bond has already changed, and which lies 0.21 eV below the whole adsorbed gas."]}, "run_times": ["relaxations with the learned potential PET-MAD and D3(BJ) (126 atoms): 37 s on 8 vCPUs (AMD EPYC).", "search for the step's paths with the learned potential PET-MAD and D3(BJ) (147 atoms): 5,242 s on 16 vCPUs (Intel Xeon).", "r²SCAN+rVV10 relaxation in our DFT code, with the learned potential PET-MAD choosing the steps, 5 runs (126 to 147 atoms): 98 to 228 s each on 16 vCPUs (AMD EPYC).", "r²SCAN+rVV10 single point in our DFT code, with a search for lower electronic states, 13 runs (126 to 147 atoms): 133 to 274 s each on 16 vCPUs (AMD EPYC).", "r²SCAN+rVV10 relaxation of a molecule in our DFT code, with the learned potential PET-MAD choosing the steps, 2 runs (11 to 21 atoms): 26 to 46 s each on 8 vCPUs (AMD EPYC).", "r²SCAN+rVV10 single point of a molecule in our DFT code, with a search for lower electronic states, 2 runs (11 to 21 atoms): 35 to 45 s each on 8 vCPUs (AMD EPYC).", "r²SCAN+rVV10 search for saddles and their ends in our DFT code, with the learned potential PET-MAD choosing the steps, 3 runs (147 atoms): 2,488 to 3,390 s each on 16 vCPUs (AMD EPYC).", "rev-vdW-DF2 single point of a molecule in our DFT code, with a search for lower electronic states, 2 runs (11 to 21 atoms): 15 to 21 s each on 8 vCPUs (AMD EPYC).", "RPBE single point of a molecule in our DFT code, with a search for lower electronic states, 2 runs (11 to 21 atoms): 11 to 12 s each on 8 vCPUs (AMD EPYC).", "HSE06-D3(BJ) single point of a molecule in our DFT code, with a search for lower electronic states (21 atoms): 11 s on one H200.", "ωB97M-V single point of a molecule in our DFT code, with a search for lower electronic states (21 atoms): 17 s on one H200.", "HSE06-D3(BJ) single point of a molecule in our DFT code, with a search for lower electronic states (11 atoms): 20 s on 8 vCPUs (AMD EPYC).", "ωB97M-V single point of a molecule in our DFT code, with a search for lower electronic states (11 atoms): 63 s on 8 vCPUs (AMD EPYC).", "rev-vdW-DF2 single point in our DFT code, with a search for lower electronic states (126 atoms): 85 s on 16 vCPUs (AMD EPYC).", "RPBE single point in our DFT code, with a search for lower electronic states (126 atoms): 145 s on 16 vCPUs (Intel Xeon).", "HSE06-D3(BJ) single point in our DFT code, with a search for lower electronic states (126 atoms): 19 s on one H200.", "ωB97M-V single point in our DFT code, with a search for lower electronic states (126 atoms): 47 s on one H200.", "rev-vdW-DF2 single points on 8 structures in our DFT code, with a search for lower electronic states (147 atoms): 706 s on 16 vCPUs (AMD EPYC).", "RPBE single points on 8 structures in our DFT code, with a search for lower electronic states (147 atoms): 737 s on 16 vCPUs (AMD EPYC).", "HSE06-D3(BJ) single points on 8 structures in our DFT code, with a search for lower electronic states (147 atoms): 164 s on one H200.", "ωB97M-V single points on 8 structures in our DFT code, with a search for lower electronic states (147 atoms): 494 s on one H200.", "r²SCAN+rVV10 force constants by finite differences in our DFT code, 9 runs (126 to 147 atoms): 646 to 2,134 s each on 16 vCPUs (AMD EPYC).", "r²SCAN+rVV10 force constants by finite differences in our DFT code, 2 runs (11 to 21 atoms): 199 to 207 s each on 8 vCPUs (AMD EPYC)."]}